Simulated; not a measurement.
{"formula": "Sr2InZrS5", "space_group": "Cmc2_1", "property": "refractive index and optical absorption", "method": {"name": "r²SCAN by independent particles, moved to HSE06's gap, without excitons, local fields, phonons or spin–orbit coupling", "program": "dft", "known_error": "We have no test on magnets, and in our tests on 54 other crystals with direct gaps over 1.2 eV, it missed the refractive index measured below the gap by 3% on average."}, "notes": ["Spin–orbit coupling, which is left out, may change the gap and this spectrum.", "The onsets share the error of HSE06's gap. We have no test on such magnets, and in our tests on 44 magnetic insulators of 3d metals HSE06 missed the measured gap by 0.7 eV on average.", "The remaining notes are on the crystal's structure and ground state.", "A non-collinear magnetic order, of which none was calculated, may be lower.", "r²SCAN can choose the wrong magnetic order, or give one to a crystal that really has none."], "caution": "Some of these results are doubtful; see the notes after them.", "structure": {"cell": {"a": 3.928, "b": 17.223, "c": 12.577}, "sites": [["Sr", "4a", 0, 0.1191, 0], ["Sr", "4a", 0, 0.1411, 0.4079], ["In", "4a", 0, 0.4883, 0.2428], ["Zr", "4a", 0, 0.2147, 0.694], ["S", "4a", 0, 0.0615, 0.6474], ["S", "4a", 0, 0.2853, 0.0547], ["S", "4a", 0, 0.3071, 0.3315], ["S", "4a", 0, 0.3664, 0.6925], ["S", "4a", 0, 0.4935, 0.9319]], "relaxed_in": "r²SCAN", "starting_structure": "a calculated one from the Alexandria database"}, "values": {"refractive_index_at_long_wavelengths": 3.14, "electronic_permittivity": 10.1, "refractive_index_at_589_nm": 2.25, "refractive_index_at_589_nm_by_polarisation": {"along a": 1.47, "along b": 2.45, "along c": 2.81}, "birefringence_at_long_wavelengths": 1.085, "birefringence_at_589_nm": 1.341, "abbe_number": null, "onset_of_direct_absorption_at_1_per_μm_eV": 0.72, "onset_above_band_gap_eV": 0.16, "onset_of_direct_absorption_at_10_per_μm_eV": 0.87, "direct_absorption_at_589_nm_per_μm": 4.3, "efficiency_of_an_ideal_solar_cell_0.5_μm_thick_by_direct_absorption_percent": 16.0}, "ground_state": {"method": "r²SCAN", "program": "dft", "energy_above_hull_meV_per_atom": 94, "magnetic_order": "antiferromagnetic"}, "notes_on_the_results": {"notes": ["Every transition is moved up by 0.44 eV, which makes the least direct gap 0.59 eV, as in HSE06. The band gap in HSE06 is 0.56 eV, and without phonons nothing is absorbed between the two.", "The transition across r²SCAN's least direct gap is forbidden or nearly so: its Kane energy 2|p|²/m is under 0.01 eV. The first transition at that point whose mean Kane energy is 1 eV or more lies 2.53 eV higher.", "The polarisations' onsets lie close together: their spread, from where one reaches 1 per μm to where all do, is 0.06 eV.", "Up to 8 eV, the mean ε₂, smoothed by 0.1 eV, has peaks of 12 at 1.1 eV, 1.1 at 2.7 eV and 7.8 at 6.3 eV.", "Light of 589 nm lies above the direct gap, so the index there is the real part of a complex one, which we haven't tested and which can change fast with the wavelength. The mean index rises by 0.4149 from 656 to 486 nm, for an Abbe number of 3.0, which doesn't count, since the crystal absorbs at or near those wavelengths.", "The mean indices, the absorption, its onsets and the efficiency are from n and k averaged over the three principal polarisations, whose permittivities are the eigenvalues of the complex tensor. The electronic permittivity is the mean of those eigenvalues in the static limit, and so needn't be the mean index squared. At 589 nm the three polarisations have indices of 1.47, 2.45 and 2.81, and coefficients 4πk/λ of 7.5, 2.0 and 3.5 per μm. Where the polarisations differ much, a real film or powder can be far from their mean, depending on its grains' size and orientation.", "Sunlight (AM1.5G) offers 64.4 mA/cm² above the band gap of 0.56 eV, of which a film 500 nm thick on a mirror, with no reflection at its front, absorbs 59.5. With only the radiative loss of a perfect absorber with that gap, a film's efficiency would be 16.0%. That is as uncertain as the absorption near the edge.", "The shift exceeds the gap that it corrects, so the strength of the absorption near the edge is uncertain. Where that absorption is strong, the index is uncertain too, even at long wavelengths. In a magnet one shift for all transitions is crude, and those within an ion's own shell, which colour many such crystals, are missing. Its magnetic order, with its orbitals, has less symmetry than the given structure, and so adds to any difference between polarisations. Domains, or warmth, would average that part out.", "The order of its spins splits polarisations that the given structure makes alike, so the spread of the onsets is unsure, and the birefringence may owe something to that order.", "The remaining notes are on the crystal's structure and ground state.", "The crystal's relaxation moved far from the starting structure.", "In its magnetic order, a distortion shifts atoms by up to 0.05 Å, which is averaged out in the structure that is given.", "Calculated moments can open a gap as narrow as this crystal's in one that is really a metal, as r²SCAN's do in TaSe₂, though a real gap may also be wider."]}, "run_times": {"this_property": ["HSE06 single point with band energies, 2 runs (72 atoms, 4 k-points, spin-polarised): 6.1 min (bands at 3 k-points) and 8.6 min (bands at 7 k-points) on 32 vCPUs (AMD EPYC).", "r²SCAN single point with independent-particle optics (72 atoms, 80 k-points, 40-point k-mesh for the optics, 731 bands, k·p interpolation between the k-points, spin-polarised): 20 min on 32 vCPUs (Intel Xeon).", "r²SCAN single point with independent-particle optics (72 atoms, 80 k-points, 1 k-point for the optics, 208 empty bands, spin-polarised): 31 min on 32 vCPUs (AMD EPYC).", "Together these used 35 vCPU-hours."]}}